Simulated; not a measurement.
{"what": "Modifying a surface, as before an etch: added I, on bare InP(110)", "coverage": "6 I atoms in the cell, which is 4.1 per nm², or 1 for each (1×1) cell of the unreconstructed face", "series": "The coverage changes, through 2, 4, 6, 8, 12, 16 and 18 in the cell.", "method": "Plane-wave PAW DFT in our DFT code, with a smooth cutoff centred on 570 eV, a Γ-centred 3×3 mesh, a dipole correction, and Gaussian smearing of 0.02 eV, extrapolated to zero. Slabs and gases were relaxed in r²SCAN+rVV10. RPBE, rev-vdW-DF2 and HSE06 are single points on the r²SCAN+rVV10 structures and lattice, and of those only rev-vdW-DF2 has dispersion. The cell keeps the untreated lattice, so a modified layer can be strained. Energies have no zero-point, thermal or spin–orbit terms, and none is a barrier. Each slab's energy had a search for lower electronic states, spin-polarised ones included (a lighter one in HSE06). Each gas is the lowest of a few shapes, in each functional's own lowest spin, which needn't be the measured ground state.", "starting_surface": "In₃₀P₃₀, over 147.0 Å². The slab was cut from the bulk crystal, with 5 atomic layers and a bare, relaxed back. The lowest 2 are held.", "search": "Basin hopping with short anneals, on the learned potentials PET-MAD-XS and PET-MAD-S (1.6), which have no spin, tried 7,875 structures, with the added atoms on the surface, in its bonds and beneath it. From the lowest, 200 more were tried on another learned potential. The lowest structures at a neighbouring coverage (after a further search) and with other added elements were also tried here, first on a learned potential. The structure shown was missed by this coverage's own search, and made from the lowest with another element in the added one's place. The surface's own atoms could move, but none was added or lost. A structure didn't count if a molecule had come off, if two like added atoms had bonded, if one lay among the held atoms, or if it stood over 6 Å above the starting top. DFT calculated 22 of them and relaxed 17, with PET-MAD-S choosing the optimiser's steps. The lowest in this cell needn't be the real surface's form, nor one that it can reach.", "known_errors": "This kind's check against measurements passed for structures, and missed for energies and levels. In r²SCAN+rVV10, 25 bond lengths of adatoms on metals, Si and Ge were off by a mean 1.3% (0.03 Å), and the commonest site was right in all 30 layers, though for I on Ni(100) the lowest structure was a rebuilt one, and not the measured overlayer. It overbound H, O, Cl and I on metals by a mean 12% of the bond to the free atom (0.41 eV in 14 cases, against a mark of 8%), and by 28% in the four with a halogen. On those 14, rev-vdW-DF2 erred by 12% and RPBE by 5%. They take the lowest calculated coverage, which can be below the measured one. In r²SCAN+rVV10, eight changes of a work function, ionisation energy or electron affinity were off by a mean 38% (0.51 eV, against a mark of 25%), and 11 of 12 measured signs were right. The largest error was 87% (2.6 eV), for O on diamond, where the search found a rebuilt layer that the real surface needn't have. No binding energy was checked on a semiconductor. Against nine measured enthalpies of reactions among main-group gases, the bare electronic energies were off by a mean 2% (0.16 eV) in r²SCAN+rVV10, 8% in RPBE, 5% in rev-vdW-DF2 and 2% in HSE06. Against four of tungsten's fluorides, which also lack spin–orbit coupling, r²SCAN+rVV10 overbound by a mean 7% (0.9 eV). Removal energies haven't been checked against measurements, and aren't etch rates. They can jump by several eV between coverages, with how well the hole heals. Of about 1,600 whose remaining atoms another calculation also reached, a fifth were over 10% lower with the rest in its lowest known form. RPBE's removal energies can be far below the others'. In one test each on Si, TiN and HfO₂, relaxing the slabs in RPBE at its own volume raised them by 1, 5 and 19% (up to 0.65 eV), which closed under a fifth of that difference. A second search, twice as hard and from another seed, ended over 0.05 eV a cell above or below the first in 3 of 78 plain overlayers, and in 33 of 76 rebuilt layers. Those 33 differed by a median 3% of the mean reaction energy (0.04 eV), and four by over 10%. On the same structures and one k-point, VASP differed from our DFT code by a mean 0.7% in both 173 reaction energies (0.01 eV) and 100 removal energies (0.03 eV). Lower structures can still have been missed. A rebuilt layer's shift of levels depends on the structure that its search ended in, which all the methods share. In 76 such layers a second search moved it by a mean 22% (0.24 eV) in r²SCAN+rVV10, and by up to 2 eV, with a change of sign. It moved 78 plain overlayers' shifts by a mean 4%, and seven of those by 0.05 to 0.5 eV.", "lowest_structure_in_r²SCAN+rVV10": "Back bonds broken in the cell: 3. Added atoms that lie beneath a neighbour: 0. Atoms other than H, N, O, S and halogens that lie over 1.2 Å from the starting places that they best match: 3 In (up to 1.9 Å) and 3 P (up to 4.3 Å). New bonds among the surface's own atoms: 3 P–P.", "reaction_energies_eV (negative is downhill)": [{"reaction": "1/2 I₂(g) → I(surface)", "mean_from_the_starting_surface": {"r²SCAN+rVV10": -1.5, "RPBE": -0.9, "rev-vdW-DF2": -1.34, "HSE06": -1.19}, "methods_on_its_sign": "they agree", "mean_from_4_to_6_in_the_cell": {"r²SCAN+rVV10": -1.59, "RPBE": -0.86, "rev-vdW-DF2": -1.4, "HSE06": -1.21}}, {"reaction": "I(g) → I(surface)", "mean_from_the_starting_surface": {"r²SCAN+rVV10": -2.54, "RPBE": -1.9, "rev-vdW-DF2": -2.46, "HSE06": -2.22}, "methods_on_its_sign": "they agree"}, {"reaction": "HI(g) → I(surface) + 1/2 H₂(g)", "mean_from_the_starting_surface": {"r²SCAN+rVV10": -1.45, "RPBE": -0.86, "rev-vdW-DF2": -1.33, "HSE06": -1.11}, "methods_on_its_sign": "they agree"}], "taking_off_an_atom": {"about": "The energy to take one atom of the surface into the gas, alone or with ligands from within 5 Å. PET-MAD-S ranked up to 12 unlike atoms that have enough within that reach, mostly with only their own and the nearest others, and DFT relaxed what the easiest of those left behind. That had no further search, so each value is an upper bound on its reaction's energy in this cell. A lone atom was taken from a modified site. Bonds and moves are net changes, since a like atom can drop into the hole. Only these products were tried.", "from_this_surface": [{"leaves_as": "InI(g)", "its_unpaired_electrons_in_r²SCAN+rVV10": 0, "energy_eV": {"r²SCAN+rVV10": 3.3, "RPBE": 1.59, "rev-vdW-DF2": 2.52, "HSE06": 2.89}, "methods_on_the_sign": "they agree", "bonds_cut": {"In–P": 3}, "its_ligands": "It had 1 of its 1 ligand already.", "atoms_tried": 3, "largest_move_of_the_rest_Å": 0.2, "with_the_rest_in_its_lowest_known_form": {"about": "Another calculation reached a lower structure of the remaining atoms, by taking InI₃ off the surface with added I (8 in the cell), in another structure of that surface. Getting there from this one may take several hops, which weren't calculated.", "energy_eV": {"r²SCAN+rVV10": 2.82, "RPBE": 1.36, "rev-vdW-DF2": 2.2, "HSE06": 2.2}}}, {"leaves_as": "InI₃(g)", "its_unpaired_electrons_in_r²SCAN+rVV10": 0, "energy_eV": {"r²SCAN+rVV10": 3.83, "RPBE": 1.84, "rev-vdW-DF2": 3.29, "HSE06": 2.92}, "methods_on_the_sign": "they agree", "bonds_cut": {"In–I": 2, "In–P": 3}, "its_ligands": "It had 1 of its 3 ligands, and took 2 from other atoms.", "atoms_tried": 1, "largest_move_of_the_rest_Å": 0.61, "with_the_rest_in_its_lowest_known_form": {"about": "Another calculation reached a lower structure of the remaining atoms, by taking InI off the surface with added I (4 in the cell). Getting there from this one may take several hops, which weren't calculated.", "energy_eV": {"r²SCAN+rVV10": 3.67, "RPBE": 1.54, "rev-vdW-DF2": 3.19, "HSE06": 2.68}}}, {"leaves_as": "PI₃(g)", "its_unpaired_electrons_in_r²SCAN+rVV10": 0, "energy_eV": {"r²SCAN+rVV10": 6.89, "RPBE": 3.63, "rev-vdW-DF2": 5.55, "HSE06": 5.65}, "methods_on_the_sign": "they agree", "bonds_cut": {"In–P": 4, "In–I": 3}, "net_bonds_gained_by_the_rest": {"In–In": 2}, "its_ligands": "It had none of its 3 ligands, and took 3 from other atoms.", "atoms_tried": 1, "largest_move_of_the_rest_Å": 1.06, "with_the_rest_in_its_lowest_known_form": {"about": "Another calculation reached a lower structure of the remaining atoms, by taking PI₃ off the surface with added I (6 in the cell), in another structure of that surface. Getting there from this one may take several hops, which weren't calculated.", "energy_eV": {"r²SCAN+rVV10": 5.23, "RPBE": 2.78, "rev-vdW-DF2": 4.36, "HSE06": 4.18}}}], "from_the_starting_surface": [{"leaves_as": "In(g)", "its_unpaired_electrons_in_r²SCAN+rVV10": 1, "energy_eV": {"r²SCAN+rVV10": 5.54, "RPBE": 4.17, "rev-vdW-DF2": 4.62, "HSE06": 5.3}, "methods_on_the_sign": "they agree", "bonds_cut": {"In–P": 3}, "net_bonds_gained_by_the_rest": {"P–P": 2, "In–P": -2}, "atoms_tried": 2, "largest_move_of_the_rest_Å": 1.55, "with_the_rest_in_its_lowest_known_form": {"about": "Another calculation reached a lower structure of the remaining atoms, by taking InO off the surface with added O (1 in the cell). Getting there from this one may take several hops, which weren't calculated.", "energy_eV": {"r²SCAN+rVV10": 5.02, "RPBE": 3.9, "rev-vdW-DF2": 4.41, "HSE06": 4.75}}}]}, "the_modified_layer": {"about": "All in r²SCAN+rVV10, as means over each group. For the surface's own atoms, two numbers are the values before and after the modification. Bonds are judged by distance. A back bond joins two of the starting surface's atoms, other than H and terminal groups, and counts as broken once it's 25% longer or another atom has gone into it. ICOHP (more negative for a stronger covalent bond, and not a bond energy) and the bond order ICOBI come from our DFT code's own, still provisional projection, and compare only between bonds of the same elements. Bader's charges are left out where their basins are in doubt. Löwdin's depend on the projection, and show only trends.", "added_atoms": [{"atoms": "6 I, bonded to 1 In", "height_over_those_Å": 2.22, "Bader_charge_e": -0.45, "Löwdin_charge_e": -0.09, "I–In": {"length_Å": 2.76, "range_Å": [2.68, 2.84], "ICOHP_eV": -4.55, "ICOBI": 0.85}}], "lowest_and_highest_added_atom_over_the_starting_top_Å": [-0.01, 2.16], "mean_distance_to_the_nearest_like_added_atom_Å": {"I": 4.16}, "the_surface's_atoms": [{"atoms": "6 In, bonded to 1 I of the added atoms", "rise_Å": 0.29, "Bader_charge_e": [0.9, 1.01], "change_of_Löwdin_charge_e": -0.04, "back_bonds_an_atom": {"before": 3.5, "kept": 3.0, "broken": 0.5}, "kept_back_bonds": {"to": "P", "length_Å": [2.538, 2.58], "ICOHP_eV": [-4.62, -4.22], "ICOBI": [0.831, 0.75]}}], "broken_back_bonds_in_the_cell": 3}, "levels_eV": {"about": "The edges are the highest filled and lowest empty levels on the mesh, from the vacuum over the top face. The whole slab's are often states of its untreated back, so the upper half's take only levels with a third or more of their weight above about the starting slab's middle, and can jump by 1 eV or more as a level crosses that share. They are a thin slab's, which may be surface states, and aren't the bulk's ionisation energy or electron affinity.", "edges": {"r²SCAN+rVV10": {"before": {"whole_slab": [-5.41, -4.01], "upper_half": [-5.41, -4.01]}, "after": {"whole_slab": [-5.73, -4.78], "upper_half": [-5.73, -4.78]}}, "HSE06": {"before": {"whole_slab": [-5.6, -3.83], "upper_half": [-5.6, -3.83]}, "after": {"whole_slab": [-5.99, -4.66], "upper_half": [-5.99, -4.66]}}}, "rise_of_the_vacuum_level_over_the_held_atoms'_potential": {"r²SCAN+rVV10": 0.87, "RPBE": 0.85, "rev-vdW-DF2": 0.81, "HSE06": 0.93}}, "other_structures": {"others_that_r²SCAN+rVV10_relaxed_to_within_0.01_to_0.2_eV_a_cell": 0, "some_with_other_sites_or_bonds (which needn't be the next lowest)": [{"r²SCAN+rVV10_energy_above_this_one_eV_a_cell": 0.74, "added_atoms": "3 I bonded to 1 In; 2 I bonded to 2 In; 1 I bonded to 1 P. Broken bonds of the surface's own: 4. New ones: 3."}, {"r²SCAN+rVV10_energy_above_this_one_eV_a_cell": 0.8, "added_atoms": "3 I bonded to 2 In; 2 I bonded to 1 In; 1 I bonded to 1 P. Broken bonds of the surface's own: 4. New ones: 3."}, {"r²SCAN+rVV10_energy_above_this_one_eV_a_cell": 1.79, "added_atoms": "3 I bonded to 1 In; 3 I bonded to 1 P. Broken bonds of the surface's own: 0."}]}, "structure": {"about": "Relaxed in r²SCAN+rVV10, in Cartesian Å, and without its 36 deepest atoms.", "cell": [[12.486, 0.0, 0.0], [0.0, 11.772, 0.0], [0.0, 0.0, 28.0]], "added": ["I 4.17 4.61 12.94", "I 8.33 4.61 12.94", "I 12.48 4.60 12.93", "I 6.25 1.31 10.77", "I 10.41 1.31 10.77", "I 2.08 1.31 10.77"], "others": ["P 10.40 9.31 11.98", "P 2.08 9.31 11.98", "P 6.24 9.31 11.98", "In 4.16 10.44 10.90", "In 12.48 10.44 10.90", "In 8.32 10.44 10.90", "In 4.16 6.13 10.74", "In 8.32 6.13 10.74", "In 12.48 6.13 10.74", "P 2.08 7.65 10.51", "P 10.40 7.65 10.51", "P 6.24 7.65 10.51", "P 4.16 4.52 8.66", "P 8.32 4.52 8.66", "P 0.00 4.52 8.66", "In 2.08 3.04 8.52", "In 6.24 3.04 8.52", "In 10.41 3.04 8.52", "P 4.16 10.21 8.36", "P 0.00 10.21 8.36", "P 8.32 10.21 8.36", "In 2.08 8.77 8.22", "In 6.24 8.77 8.22", "In 10.41 8.77 8.22"]}, "run_times": ["r²SCAN+rVV10 relaxation of the starting surface in our DFT code, with other functionals' single points (60 atoms): 1,436 s on 16 vCPUs (AMD EPYC 9755).", "r²SCAN+rVV10 relaxations of a gas in our DFT code, with other functionals' single points, 8 runs (1 to 4 atoms): 29 to 745 s each on 8 vCPUs (AMD EPYC, AMD EPYC 9755).", "relaxations with the treatment undone, on the learned potential PET-MAD-S (1.6): 26 s on 16 vCPUs (Intel Xeon Platinum 8488C).", "r²SCAN+rVV10 relaxations of the surfaces that products leave behind, in our DFT code, with other functionals' single points (59 atoms): 3,367 s on 16 vCPUs (AMD EPYC).", "HSE06 single points in our DFT code, from r²SCAN+rVV10's states (59 atoms): 3,872 s on 32 vCPUs (AMD EPYC 9755).", "basin hopping on the learned potentials PET-MAD-XS and PET-MAD-S (1.6), 5 runs (66 atoms): 605 to 1,103 s each on 16 vCPUs (AMD EPYC, Intel Xeon).", "random changes to structures, with no calculation: 4 s on 4 vCPUs (Intel Xeon).", "relaxations with a learned potential, and not DFT, 5 runs (66 atoms): 1 to 19 s each on one shared H100.", "r²SCAN+rVV10 relaxations of a coverage's candidates in our DFT code, with other functionals' single points, 2 runs (66 atoms): 991 to 4,280 s each on 16 vCPUs (AMD EPYC).", "r²SCAN+rVV10 relaxations of the surfaces that products leave behind, in our DFT code, with other functionals' single points (64 atoms): 11,964 s on 32 vCPUs (AMD EPYC 9755).", "HSE06 single points in our DFT code, from r²SCAN+rVV10's states (66 atoms): 145 s on one H100."]}